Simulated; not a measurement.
{"formula": "ZnIn2Te2Se2", "space_group": "C2", "property": "refractive index and optical absorption", "method": {"name": "r²SCAN+rVV10 by independent particles, moved to HSE06's gap, without excitons, local fields, phonons or spin–orbit coupling", "program": "dft", "known_error": "In our tests on 54 crystals with direct gaps over 1.2 eV, it missed the refractive index measured below the gap by 3% on average, while Abbe numbers were about a quarter too high, and absorption near the edge was often only half the measured."}, "notes": ["If p, d or f levels of Te form a band edge, spin–orbit coupling mixes them, which can shrink the spread between polarisations.", "The onsets share the error of HSE06's gap. In our tests on 150 semiconductors to which it gave 1 to 4 eV, HSE06 missed the measured gap by 0.3 eV on average, and was up to about 1 eV too narrow in ionic ones.", "The remaining notes are on the crystal's structure and ground state.", "Without spin–orbit coupling, a narrow gap in r²SCAN+rVV10 of a compound of Sb, Te, Hg or Tl can be too wide as well as too narrow.", "With spin–orbit coupling a gap in r²SCAN+rVV10 is usually too narrow, so it needn't be nearer the real one than the gap without."], "caution": "Some of these results are doubtful; see the notes after them.", "values": {"refractive_index_at_long_wavelengths": 2.79, "electronic_permittivity": 7.81, "refractive_index_at_589_nm": 3.22, "refractive_index_at_589_nm_by_polarisation": {"along b": 3.14, "nearly perpendicular to the ab plane": 3.17, "at 7° from a": 3.34}, "birefringence_at_long_wavelengths": 0.142, "birefringence_at_589_nm": 0.198, "abbe_number": null, "onset_of_direct_absorption_at_1_per_μm_eV": 1.72, "onset_above_band_gap_eV": 0.23, "onset_of_direct_absorption_at_10_per_μm_eV": 2.51, "direct_absorption_at_589_nm_per_μm": 3.9, "efficiency_of_an_ideal_solar_cell_0.5_μm_thick_by_direct_absorption_percent": 26.0}, "structure": {"cell": {"a": 8.342, "b": 11.852, "c": 5.961, "beta": 134.11}, "sites": [["Zn", "2a", 0, 0, 0], ["In", "2a", 0, 0.4974, 0], ["In", "2b", 0, 0.235, 0.5], ["Te", "4c", 0.2069, 0.8595, 0.4769], ["Se", "4c", 0.2457, 0.623, 0.9719]], "relaxed_in": "r²SCAN+rVV10", "starting_structure": "a calculated one from the Open Quantum Materials Database"}, "ground_state": {"method": "r²SCAN+rVV10", "program": "dft", "energy_above_hull_meV_per_atom": 17, "magnetic_order": "none"}, "notes_on_the_results": {"notes": ["Every transition is moved up by 0.39 eV, which makes the least direct gap 1.49 eV, as in HSE06. That is also its band gap.", "The transition across r²SCAN+rVV10's least direct gap, at Γ, is allowed: its Kane energy 2|p|²/m is 2.45 eV, as a mean over polarisations.", "Some polarisation reaches 1 per μm at 1.52 eV, and at 1.86 eV all of them do, a spread of 0.34 eV. The first polarisation lies at 11° from a and the last nearly perpendicular to the ab plane, 88° apart.", "Up to 8 eV, the mean ε₂, smoothed by 0.1 eV, has a peak of 12 at 5.3 eV.", "Light of 589 nm lies above the direct gap, so the index there is the real part of a complex one, which we haven't tested and which can change fast with the wavelength. The mean index rises by 0.3360 from 656 to 486 nm, for an Abbe number of 6.6, which doesn't count, since the crystal absorbs at or near those wavelengths.", "Sunlight (AM1.5G) offers 29.3 mA/cm² above the band gap of 1.49 eV, of which a film 500 nm thick on a mirror, with no reflection at its front, absorbs 23.7. With only the radiative loss of a perfect absorber with that gap, a film's efficiency would be 26.0%.", "Spin–orbit coupling, which is left out, narrows the least direct gap by 0.15 eV, and may move the onsets by as much."]}, "run_times": {"this_property": ["HSE06 single point with band energies (7 atoms, 75 k-points, bands at 4 k-points): 28 s on 16 vCPUs (AMD EPYC).", "r²SCAN+rVV10 single point with independent-particle optics (7 atoms, 75 k-points, 89 bands, k·p interpolation between the k-points): 60 s on 4 vCPUs (AMD EPYC).", "r²SCAN+rVV10 single point with independent-particle optics (7 atoms, 75 k-points, 1 k-point for the optics, 12 empty bands): 45 s on 4 vCPUs (AMD EPYC).", "Together these used 14 vCPU-minutes."]}}